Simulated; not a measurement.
{"formula": "CsKNaCl3", "space_group": "P2_1/m", "property": "spin–orbit splittings at the band edges", "method": {"name": "r²SCAN with spin–orbit coupling", "program": "dft", "known_error": "In our tests on 11 semiconductors with no atom heavier than tellurium, r²SCAN's split-off energies were typically 5% under the measured ones (in Carrier and Wei, arXiv:cond-mat/0403409), while its gaps are usually too narrow, and its spin splittings have had only one test against measurement (Sakano et al., arXiv:1205.3005)."}, "notes": ["The bands, and so the gap, were made self-consistent with spin–orbit coupling, with no atom moved.", "The crystal has an inversion, which with time reversal keeps every level twofold, so no band's spins are split.", "The remaining notes are on the crystal's structure and ground state.", "The gap of a halide in r²SCAN+rVV10 is typically 25 to 35% too narrow, by our tests."], "caution": "The crystal's structure or ground state is in some doubt; see the notes after the results.", "values": {"r²SCAN_gap_without_the_coupling_eV": 5.39, "r²SCAN_gap_with_the_coupling_eV": 5.38, "valence_top_at": "Γ", "conduction_bottom_at": "Γ", "valence_spin_splitting_meV": 0, "valence_spin_splitting_coefficient_α_eV_Å": 0, "conduction_spin_splitting_meV": 0, "conduction_spin_splitting_coefficient_α_eV_Å": 0}, "structure": {"cell": {"a": 7.734, "b": 4.474, "c": 11.028, "beta": 102.64}, "sites": [["Cs", "2e", 0.3454, 0.25, 0.3182], ["K", "2e", 0.7618, 0.25, 0.053], ["Na", "2e", 0.1255, 0.25, 0.6432], ["Cl", "2e", -0.038, 0.25, 0.8369], ["Cl", "2e", 0.435, 0.25, 0.8296], ["Cl", "2e", 0.7922, 0.25, 0.4723]], "relaxed_in": "r²SCAN+rVV10", "starting_structure": "a calculated one from the Alexandria database"}, "ground_state": {"method": "r²SCAN+rVV10", "program": "dft", "energy_above_hull_meV_per_atom": 38, "magnetic_order": "none"}, "notes_on_the_results": {"notes": ["Without the coupling, neither edge is a threefold level that lies clear of the other bands, so no split-off energy is given.", "The remaining notes are on the crystal's structure and ground state.", "The crystal's relaxation moved far from the starting structure."]}, "run_times": {"this_property": ["r²SCAN single point, 2 runs (12 atoms): 7 s (30 k-points) and 10 s (100 k-points) on 4 vCPUs (AMD EPYC).", "r²SCAN single point with band energies (12 atoms, 30 k-points, bands at 68 k-points): 9 s on 16 vCPUs (Intel Xeon).", "r²SCAN single point with band energies (12 atoms, 30 k-points, bands at 5 k-points): 5 s on 4 vCPUs (AMD EPYC).", "r²SCAN+SOC single point with band energies (12 atoms, 30 k-points, with a search for the band edges over many further k-points): 7 s on 16 vCPUs (AMD EPYC).", "Together these used 5.7 vCPU-minutes."]}}